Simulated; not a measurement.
{"property": "how strain changes a point defect's energies", "host": "rock-salt TiN", "formula": "TiN", "defect": "Sb on a site of Ti", "symbol": "Sb_Ti", "method": "Plane-wave PAW DFT, in a supercell of 128 sites with 6×6×6 k-points, Methfessel–Paxton smearing of 0.2 eV and the defect's own symmetry, at 0 K and without vibrations, dispersion or spin–orbit coupling. It started on that site and was rattled and relaxed, and no other site was searched. PBEsol relaxed the atoms to 0.005 eV/Å without strain, and to 0.01 at each strain of the series. r²SCAN and RPBE each moved the atoms again, without strain. Each method has its own lattice and elastic constants, and its cutoff's middle is 510 eV in PBEsol, 570 eV in r²SCAN and 510 eV in RPBE. Each relaxed cell was searched for lower electronic states of that symmetry. A strained one starts from the unstrained structure and magnetic order, so another form may come lower under strain. Dipoles come from the stress less the perfect supercell's, averaged over the defect's own symmetry.", "known_error": "On about 4×4×4 k-points the main method (PBEsol, or RPBE in Fe, Co and Ni) missed 63 measured volumes of solutes and vacancies in elemental metals by just over 25% of their mean size on average, with every clear sign right, which narrowly fails a mark that was set beforehand. It was worst in iron and for both vacancies that were checked, whose contractions came out about twice the measured ones. No compound was checked. The series' departures from straight lines depend on the k-mesh, and are unsure.", "definitions": "Strain and stress are positive in tension. The conventional cell's a lies along x and its b in the plane of x and y, and tensors are listed as xx, yy, zz, yz, xz and xy. The elastic dipole is minus the formation energy's slope in the strain, with the atoms' chemical potentials fixed. The relaxation volume is that energy's slope in the pressure, where 1 Å³ is 6.24 meV/GPa. It's the crystal's change of volume at a fixed number of sites. An atom's listed neighbours are only its nearest, and may leave out bonds that are over about a tenth longer. Under biaxial strain the crystal is a film on the named plane with a free face, and under uniaxial stress a bar along the named direction with free sides, both by linear elasticity.", "notes": [], "host_crystal": {"space_group": "Fm-3m", "a_b_c_Å": {"PBEsol": [4.204, 4.204, 4.204], "r²SCAN": [4.232, 4.232, 4.232], "RPBE": [4.274, 4.274, 4.274]}, "volume_per_atom_Å3": {"PBEsol": 9.29, "r²SCAN": 9.47, "RPBE": 9.76}, "bulk_modulus_GPa": {"PBEsol": 301, "r²SCAN": 296, "RPBE": 262}, "elastic_constants_in_PBEsol_GPa": {"C11": 644, "C12": 129, "C44": 173}}, "structure_in_PBEsol": {"point_group_within_0.04_Å": "m-3m", "in_words": "One Sb has 6 N at 2.12 Å, and lies on a site of Ti, which in the perfect crystal has 6 neighbours at a mean 2.10 Å.", "nearest_atoms_Å": ["Sb 0.00 0.00 0.00", "N 2.12 0.00 0.00", "N 0.00 0.00 -2.12", "N 0.00 0.00 2.12", "N 0.00 -2.12 0.00", "N 0.00 2.12 0.00", "N -2.12 0.00 0.00"]}, "Bader_charges_and_volumes_in_PBEsol": "Sb +2.13 e and 10.5 Å³; the perfect host's N -1.73 e and 10.8 Å³; the perfect host's Ti +1.73 e and 7.8 Å³", "elastic_dipole_eV": {"PBEsol": [15.9, 15.9, 15.9, 0.0, 0.0, 0.0], "r²SCAN": [15.0, 15.0, 15.0, 0.0, 0.0, 0.0], "RPBE": [15.7, 15.7, 15.7, 0.0, 0.0, 0.0]}, "relaxation_volume_Å3": {"PBEsol": 8.5, "r²SCAN": 8.1, "RPBE": 9.6}, "slopes_of_the_formation_energy": {"meV_per_%_of_biaxial_strain": {"(0 0 1)": {"PBEsol": -254, "r²SCAN": -234, "RPBE": -242}}, "meV_per_%_of_strain_under_uniaxial_stress": {"[1 0 0]": {"PBEsol": -106, "r²SCAN": -96, "RPBE": -99}}}, "agreement_of_the_methods": "Each of the defect's volumes and slopes has 3 methods. Of the 3 that aren't close to zero, they agree on every sign, and their range is a median 9% of the largest size.", "series_in_PBEsol": {"hydrostatic_pressure": {"volume_change_%": [-1.5, 0.0, 1.5], "pressure_GPa": [4.67, 0.0, -4.36], "defect": {"change_in_formation_energy_meV": [239, 0, -238], "mean_distance_from_Sb_to_its_6_nearest_N_Å": [2.105, 2.12, 2.136]}}, "biaxial_strain_on_(0 0 1)": {"strain_%": [-2.0, -1.0, 0.0, 1.0, 2.0], "stress_GPa": [-16.43, -7.69, 0.0, 6.76, 12.67], "volume_change_per_unit_strain": 1.6, "defect": {"change_in_formation_energy_meV": [509, 255, 0, -253, -505], "mean_distance_from_Sb_to_its_6_nearest_N_Å": [2.089, 2.104, 2.12, 2.137, 2.153]}}, "uniaxial_stress_along_[1 0 0]": {"strain_%": [-1.0, 0.0, 1.0], "stress_GPa": [-6.35, 0.0, 5.67], "volume_change_per_unit_strain": 0.67, "defect": {"change_in_formation_energy_meV": [106, 0, -106], "mean_distance_from_Sb_to_its_6_nearest_N_Å": [2.113, 2.12, 2.127]}}}, "run_times": ["PBEsol relaxation, in the DFT code (128 atoms): 83 s on 32 vCPUs (AMD EPYC 9755).", "PBEsol relaxation and search for lower states of the perfect supercell, in the DFT code (128 atoms): 64 s on 32 vCPUs (AMD EPYC).", "PBEsol relaxation and search for lower states, in the DFT code (128 atoms): 179 s on 32 vCPUs (Intel Xeon).", "PBEsol relaxations and searches for lower states under strain of the perfect supercell, in the DFT code, 3 runs (128 atoms): 137 to 483 s each on 32 vCPUs (AMD EPYC).", "PBEsol relaxations and searches for lower states under strain, in the DFT code, 3 runs (128 atoms): 541 to 969 s each on 32 vCPUs (AMD EPYC, Intel Xeon).", "r²SCAN relaxation and search for lower states of the perfect supercell, in the DFT code (128 atoms): 95 s on 32 vCPUs (AMD EPYC).", "r²SCAN relaxation and search for lower states, in the DFT code (128 atoms): 455 s on 32 vCPUs (Intel Xeon).", "RPBE relaxation and search for lower states of the perfect supercell, in the DFT code (128 atoms): 60 s on 32 vCPUs (AMD EPYC).", "RPBE relaxation and search for lower states, in the DFT code (128 atoms): 184 s on 32 vCPUs (Intel Xeon)."]}